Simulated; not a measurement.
{"formula": "PbTiO3", "space_group": "P4mm", "property": "point defect", "of": {"defect": "interstitial Ti"}, "method": {"name": "DD-RSH-CAM supercell at one k-point, with the atoms relaxed from where r²SCAN left them after a search in PBEsol, and corrected for its size, with r²SCAN's changes of energy in a larger supercell of 125 atoms", "program": "Our DFT code for the hybrid's energies, with VASP 6.6.1 for the search and the defect's orbitals, our DFT code for the band gap and the permittivities, and pydefect 0.10.1 for the correction", "known_error": "This sort of defect wasn't checked systematically, but donors' levels deeper than 0.1 eV were 0.4 eV from measured ones on average, and anion vacancies' 0.2 eV; those tests had no larger supercell and no relaxation in the hybrid. Those checks against measurement, and any on this hybrid's levels in the notes, took its energies from VASP, and weren't repeated with our DFT code's, which are used here."}, "notes": ["Charges from +4 to 0 were calculated, in a supercell of 60 atoms whose images lie 9.7 Å apart. There, at one mean-value k-point, away from Γ, VASP relaxed 19 defect structures with PBEsol, and then, with r²SCAN, the best at each charge that the defect held. A relaxation stops, often at its first step in the second functional, once it is predicted to gain under 4 meV more in the first or 8 meV in the second, and that gain is counted. One that runs out of steps may have up to 50 meV left. The size correction (after Kumagai and Oba) uses a static permittivity of 17 to 52 by axis.", "Each charge's spin was chosen in PBEsol, at a k-point that splits degenerate levels, so a higher one may be the true one. Only its likeliest places were calculated, so a lower one may have been missed. Only the nearest neighbours are listed, so longer bonds may be left out.", "The remaining notes are on the crystal's structure and ground state.", "The gap in r²SCAN is typically 20 to 30% too narrow, by our tests."], "caution": "Some of these results are doubtful; see the notes after them.", "structure": {"cell": {"a": 3.842, "c": 4.486}, "sites": [["Pb", "1a", 0, 0, 0], ["Ti", "1b", 0.5, 0.5, 0.4515], ["O", "1b", 0.5, 0.5, 0.8397], ["O", "2c", 0.5, 0, 0.3486]], "relaxed_in": "r²SCAN", "starting_structure": "a measured one from the Crystallography Open Database"}, "values": {"host_band_gap_eV": 3.91, "stable_charges": null, "transition_levels": [{"charges": "+4/+3", "above_valence_band_eV": 1.68, "below_conduction_band_eV": 2.23}, {"charges": "+3/+1", "above_valence_band_eV": null, "below_conduction_band_eV": null}, {"charges": "+1/0", "above_valence_band_eV": null, "below_conduction_band_eV": null}], "capture_of_a_carrier": {"charge_before": 4, "captures": "electron", "zero_phonon_line_eV": 2.23, "relaxation_energy_eV": 1.34, "mean_phonon_energy_meV": 49, "huang_rhys_factor": null, "classical_barrier_to_nonradiative_capture_eV": 0.15, "emission_peak_if_radiative_eV": 0.89, "emission_width_at_300_K_eV": 0.7}}, "ground_state": {"method": "r²SCAN", "program": "our DFT code", "energy_above_hull_meV_per_atom": 0, "magnetic_order": "none"}, "notes_on_the_results": {"notes": ["VASP then relaxed the perfect cell and five of the defect's structures in DD-RSH-CAM, on the same lattice. The perfect cell's atoms moved by up to 0.05 Å, which gained 0.44 eV, and the defect's structures were given the same moves beforehand. The valence-band top is the perfect cell's highest level, moved by r²SCAN's step from its k-point to the true top. The gap of 3.91 eV is DD-RSH-CAM's by our DFT code on r²SCAN's structure, plus the 0.14 eV by which relaxing widened it at the cell's k-point. These values leave out spin–orbit coupling, which narrows the ground state's gap by 0.02 eV. DD-RSH-CAM's share of exact exchange falls from 100% at short range to 17% at long range, which is the inverse of the crystal's electronic permittivity, and is half way between at 0.3 Å. Where a band edge is made of d levels whose shell isn't full, DD-RSH-CAM's gap can be far too wide: by 1 to 3 eV in the monoxides from MnO to NiO (Liu et al., 2020, J. Phys.: Condens. Matter 32, 015502). In our tests it is 0.7 eV too wide in TiO₂, whose shell is empty, and in LiCoO₂, whose cobalt has no moment, it is 6.5 eV where HSE06 gives 4.2. Our DFT code then relaxed each of VASP's DD-RSH-CAM supercells further, with its own PAW files, starting from VASP's spins, and sought no other spin. The hybrid's structures, energies and forces, the potentials for its size corrections and the perfect cell's moves, gain and levels are all our DFT code's. VASP's runs give only the shapes and heights of the defect's orbitals, which decide whether a state counts, and the atoms' shares of the spin.", "The study in r²SCAN has these doubts. The charge +2 may be stable, since it gives way only to a state with a further electron in a wide orbital, which so small a cell favours. So its energy and levels aren't settled. The hybrid started only from its structures, so a level beside a charge of +2 isn't settled here either.", "A carrier that is widely spread in r²SCAN isn't shown to be localised in the hybrid. In so small a cell its exchange with itself and the size correction then make its level too deep, so that isn't settled.", "With r²SCAN, VASP also relaxed the states that are stable or nearly so in a larger supercell, of 125 atoms whose images lie 12.4 Å apart, and corrected them likewise. That changed their energies by −0.15 eV at +4, −0.17 eV at +3, −0.08 eV at +2, −0.14 eV at +1 and 0.00 eV at 0. DD-RSH-CAM wasn't run in that cell, and its energies at those charges are given the same changes. A still larger cell might move a level by up to as much again, either way.", "As the Fermi level rises through the gap, the defect's charge seems to go from +4 to +3, then +1, then 0. (+4/+3) lies 1.68 eV above the valence-band top and 2.23 eV below the conduction-band bottom. (+3/+1) isn't settled, and came out 2.76 eV above the valence-band top and 1.15 eV below the conduction-band bottom. It takes more than one electron at once, but there the charge +2 lies 0.05 eV higher, so near that a negative U isn't shown. (+1/0) isn't settled, and came out 3.87 eV above the valence-band top and 0.04 eV below the conduction-band bottom. No negative state was found to be stable in the gap.", "At a charge of +4, it has 5 O at 1.86 to 1.99 Å, and one O atom has moved 0.9 Å towards it. At a charge of +3, with one unpaired electron and 65% of the atoms' spin on one Ti, it has 4 O at 1.88 Å, and one Pb atom has moved 1.3 Å away from it. At a charge of +1, with three unpaired electrons and 82% of the atoms' spin on three Ti, it has 4 O at 1.90 Å, and one Pb atom has moved 1.2 Å away from it. At a charge of 0, it has 4 O at 1.96 Å, and one Pb atom has moved 1.0 Å away from it.", "At a charge of +4 the defect can capture an electron from the conduction-band bottom, which frees 2.23 eV. The atoms then move, and give 1.34 eV to phonons, so the emission peaks at 0.89 eV. Of that relaxation, 0.07 eV is the correction for the cell's size, mostly for the ions' polarisation beyond it. The motion and its forces are only those within the cell. By the forces that set off that motion, the phonons' mean energy is 49 meV, and so the Huang–Rhys factor is 27. That makes the band 0.60 eV wide at half its height in the cold, and 0.70 eV at 300 K. The two states' parabolas cross 0.15 eV up, which is the classical barrier to capture without light. Any error in DD-RSH-CAM's gap passes into these energies. Stiff modes rule the phonons' mean energy, and far softer ones may rule the atoms' motion, so that Huang–Rhys factor can't be trusted. This hybrid's light wasn't checked against measurement.", "Where Ti has a partly filled d or f shell, its levels are less sure, since its starting structures and spins are r²SCAN's, and a hybrid too can misplace such a shell. No run was made at a negative charge, since the search stops where PBEsol shows no level of the defect's own for more electrons, so such a state isn't ruled out.", "The remaining notes are on the crystal's structure and ground state.", "Its cell's c ends 8% longer than in the measured structure from which it began, which is beyond the usual error."]}, "run_times": {"this_property": ["Our DFT code, r²SCAN DFPT permittivity and Born charges with their ground state (5 atoms, 150 k-points, further k-points of its own for the field's response): 5 s on 4 vCPUs (AMD EPYC).", "Our DFT code, RPA@r²SCAN dielectric matrix at one q-point with its ground state (5 atoms, 8 k-points, 594 empty bands, 150 eV screening cutoff): 3 s on 4 vCPUs (AMD EPYC).", "Our DFT code, DD-RSH-CAM single point (5 atoms, 180 k-points): 11 s on 16 vCPUs (AMD EPYC).", "Our DFT code, DD-RSH-CAM's screened stand-in single point with band energies (5 atoms, 180 k-points, bands at 2 k-points): 15 s on 16 vCPUs (AMD EPYC).", "Our DFT code, r²SCAN single point, 2 runs (5 atoms): 3 s (150 k-points) and 5 s (588 k-points) on 4 vCPUs (AMD EPYC).", "Our DFT code, HSE06 single point with band energies (5 atoms, 180 k-points, bands at 2 k-points): 19 s on 16 vCPUs (AMD EPYC).", "Our DFT code, r²SCAN single point with band energies (5 atoms, 256 k-points, bands at 4 k-points): 7 s on 4 vCPUs (Intel Xeon).", "Our DFT code, r²SCAN DFPT Γ-point phonons, permittivity and Born charges with their ground state (5 atoms, 150 k-points, further k-points of its own for the field's response): 19 s on 4 vCPUs (Intel Xeon 6975P-C).", "pydefect, finite-size charge corrections, 34 runs: 2 to 3 s each on 4 vCPUs, summing to 85 s.", "Our DFT code, DD-RSH-CAM single point of a supercell, 2 runs (1 k-point): 7.2 min (60 atoms) and 7.5 min (61 atoms, spin-polarised) on 4 vCPUs (Intel Xeon).", "Our DFT code, DD-RSH-CAM further relaxation of a supercell's atoms, 7 runs (1 k-point): from 8.3 min (60 atoms, 3 steps) to 52 min (61 atoms, spin-polarised, 5 steps) on 4 vCPUs (Intel Xeon), summing to 3.6 h.", "Its runs, timed or not, include those on the perfect crystal, and the semilocal search for the defect's structures."]}}